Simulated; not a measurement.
{"formula": "Rb4Sm3BiS8", "space_group": "R-3m", "property": "band gap", "method": {"name": "HSE06, without phonons or spin–orbit coupling", "program": "our DFT code", "known_error": "In our tests on 56 compounds of Tl, Pb or Bi, HSE06 without spin–orbit coupling missed the measured gap by 0.5 eV on average, and was usually too wide."}, "notes": ["Whether the gap is direct is left open, since the calculated cell is nearly 4 copies of a smaller one, whose bands it folds together.", "Spin–orbit coupling, which is left out, may narrow this gap.", "In our tests on 266 insulators with bismuth, it took 0.45 eV off the gap in the median, and up to 1.7.", "Real 4f levels can lie within the gap, and absorb light below it.", "The gap with spin–orbit coupling isn't calculated, since our PAW files with 4f electrons in the core are only scalar-relativistic.", "The remaining notes are on the crystal's structure and ground state.", "Sm is calculated as trivalent, with its 4f electrons held in the core, so their moment and levels are left out. Its PAW file is pslibrary's, regenerated with an added f projector that was set by agreement with VASP.", "Sm's empty 4f level may really lie below the conduction band, and narrow the gap."], "values": {"band_gap_eV": 3.1, "gap_type": null, "least_direct_gap_eV": null, "band_gap_with_spin_orbit_eV": null}, "structure": {"cell": {"a": 8.272, "c": 22.853}, "sites": [["Rb", "3a", 0, 0, 0], ["Rb", "9e", 0.5, 0, 0], ["Sm", "9d", 0.5, 0, 0.5], ["Bi", "3b", 0, 0, 0.5], ["S", "6c", 0, 0, 0.2325], ["S", "18h", 0.1655, 0.8345, 0.1003]], "relaxed_in": "r²SCAN+rVV10", "starting_structure": "a calculated one from the Alexandria database"}, "ground_state": {"method": "r²SCAN+rVV10", "program": "our DFT code", "energy_above_hull_meV_per_atom": 0, "band_gap_eV": 2.61, "magnetic_order_without_4f_moments": "none"}, "run_times": {"this_property": ["Our DFT code, HSE06 single point with band energies (16 atoms, 25 k-points, bands at 4 k-points): 3.0 min on 16 vCPUs (Intel Xeon)."]}}